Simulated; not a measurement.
{"formula": "Ce2HfNbN5", "space_group": "Cmc2_1", "property": "band gap", "method": {"name": "HSE06, without phonons or spin–orbit coupling", "program": "dft", "known_error": "We have no test on such magnets, and in our tests on 44 magnetic insulators of 3d metals HSE06 missed the measured gap by 0.7 eV on average."}, "notes": ["HSE06's band edges were sought on its k-mesh, at points where the ground state's bands lie at or near their edges, and where its own levels pointed to a narrower gap. So a place that symmetry doesn't fix is usually taken from those bands, and is only rough.", "Coordinates of k are in the reciprocal axes of the conventional cell.", "The remaining notes are on the crystal's structure and ground state.", "r²SCAN leaves the 4f electron of trivalent Ce at the Fermi level, which can make an insulator a metal. A partly filled 4f shell has several states in r²SCAN, and a calculation can end in one that is up to 0.1 eV per atom above the lowest.", "r²SCAN can give a metal moments that are too large, or that the real one lacks, and can choose the wrong order."], "caution": "The crystal's structure or ground state is in some doubt; see the notes after the results.", "values": {"band_gap_eV": 0.65, "gap_type": "indirect, but nearly direct", "valence_top_at": "near k = (0, 0.5, 0.25)", "conduction_bottom_at": "zone-boundary point k = (0, 1, 0)", "least_direct_gap_eV": 0.68, "least_direct_gap_at": "zone-boundary point k = (0, 1, 0)", "sizes_of_the_largest_moments_within_atomic_spheres_μB": {"Ce": 0.91}}, "structure": {"cell": {"a": 3.388, "b": 13.703, "c": 10.683}, "sites": [["Ce", "4a", 0, 0.1144, 0], ["Ce", "4a", 0, 0.1445, 0.4142], ["Hf", "4a", 0, 0.2187, 0.6934], ["Nb", "4a", 0, 0.483, 0.2333], ["N", "4a", 0, 0.056, 0.6512], ["N", "4a", 0, 0.2789, 0.0493], ["N", "4a", 0, 0.3096, 0.3194], ["N", "4a", 0, 0.3744, 0.6945], ["N", "4a", 0, 0.4955, 0.9112]], "relaxed_in": "r²SCAN", "starting_structure": "a calculated one from the Alexandria database"}, "ground_state": {"method": "r²SCAN", "program": "dft", "energy_above_hull_meV_per_atom": 37, "band_gap_eV": 0.0, "band_gap_with_spin_orbit_eV": 0.0, "magnetic_order": "antiferromagnetic", "kind_of_order_is_decided_in_this_method": false}, "notes_on_the_results": {"notes": ["At their nearest, the two edges' k-points lie 0.27 Å⁻¹ apart.", "The structure was relaxed as a metal's, since r²SCAN leaves it no gap.", "The remaining notes are on the crystal's structure and ground state.", "The magnetic order is undecided, since the lowest states are too close to rank with confidence.", "The pattern of the opposed spins is in doubt, since the order that was lowest in rougher runs seems to lack a change of structure by which the ground state gained.", "A distortion to a lower symmetry shifts atoms by up to 0.02 Å, which is averaged out in the structure that is given.", "The ground state's bands, in r²SCAN, touch or overlap only slightly, and that functional can close a real gap."]}, "run_times": {"this_property": ["HSE06 single point with band energies, 3 runs (18 atoms, 64 k-points, spin-polarised): from 96 min (bands at 7 k-points) to 3.3 h (bands at 6 k-points) on 16 vCPUs (Intel Xeon), summing to 7.2 h.", "PBEsol+U single point, with its SCF unconverged, 2 runs (18 atoms, 12 k-points, spin-polarised): 8.9 to 18 min each on 4 vCPUs (Intel Xeon).", "PBEsol+U single point (18 atoms, 12 k-points, spin-polarised): 4.8 min on 16 vCPUs (Intel Xeon).", "PBEsol+U single point (18 atoms, 12 k-points, spin-polarised): 71 s on 4 vCPUs (Intel Xeon).", "PBEsol+U search for the lowest filling of the orbitals (18 atoms, 12 k-points, spin-polarised, light settings): 13 min on 4 vCPUs (Intel Xeon).", "Together these used 119 vCPU-hours."]}}